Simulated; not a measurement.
{"formula": "PtBr2", "space_group": "R-3m", "property": "band gap under pressure", "method": {"name": "r²SCAN+rVV10, from cells of slightly less and more volume with the shape and atoms relaxed, at 0 K", "program": "dft", "known_error": "In our tests of r²SCAN on nine mostly stiff crystals without moments, the gap's dE/d ln V was on average 1.0 eV from the measured one and its dE/dP 7 meV per GPa, though a soft crystal's error per GPa can be many times that."}, "notes": ["Its molecules, chains or layers are only weakly bound to one another, so the modulus, and any slope per GPa, is rough.", "The slopes leave out spin–orbit coupling, which can change them.", "The remaining notes are on the crystal's structure and ground state.", "With spin–orbit coupling a gap in r²SCAN+rVV10 is usually too narrow, so it needn't be nearer the real one than the gap without."], "caution": "The crystal's structure or ground state is in some doubt; see the notes after the results.", "values": {"gap_slope_with_pressure_meV_per_GPa": -152, "gap_slope_with_log_volume_eV": 2.46, "least_direct_gap_slope_with_log_volume_eV": 2.46, "hydrostatic_bulk_modulus_GPa": 16.2}, "structure": {"cell": {"a": 13.569, "c": 9.133}, "sites": [["Pt", "18h", 0.0858, 0.9142, 0.8408], ["Br", "18f", 0.2531, 0, 0], ["Br", "18h", 0.085, 0.915, 0.3131]], "relaxed_in": "r²SCAN+rVV10", "starting_structure": "a calculated one from the Materials Cloud three-dimensional crystals database, as copied in the data set Massive Atomic Diversity"}, "ground_state": {"method": "r²SCAN+rVV10", "program": "dft", "energy_above_hull_meV_per_atom": 33, "band_gap_eV": 1.66, "band_gap_with_spin_orbit_eV": 1.44, "magnetic_order": "none"}, "notes_on_the_results": {"notes": ["With 2% less and more volume (steps of 0.02 in ln V), and the shape and atoms relaxed, the pressure changes by +0.36 and −0.29 GPa, which is a bulk modulus of 16.2 GPa. Each 1% of volume changes a by 0.25% and c by 0.49%.", "The r²SCAN+rVV10 gap changes by −50 meV when squeezed and by +48 meV when stretched, so dE/d ln V is 2.46 eV and dE/dP is −152.4 meV per GPa.", "The gap stays direct, so the least direct gap has nearly the same slope.", "The remaining notes are on the crystal's structure and ground state.", "The crystal's relaxation moved far from the starting structure.", "In our tests on crystals of molecules, so narrow a gap in r²SCAN+rVV10 was typically 25 to 40% narrower than HSE06's."]}, "run_times": {"this_property": ["r²SCAN+rVV10 relaxation in a fixed cell, 7 runs (18 atoms, 100 k-points): from 12 s (4 steps) to 20 s (3 steps) on 16 vCPUs, summing to 1.8 min.", "r²SCAN+rVV10 single point with band energies, 3 runs (18 atoms, 3×3×3 k-mesh, bands at 24 k-points): 5 to 13 s each on 16 vCPUs, summing to 30 s.", "Together these used 37 vCPU-minutes."]}}